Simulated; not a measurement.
{"property": "hyperfine couplings of a paramagnetic defect, as ESR and ENDOR would see them", "host": "β-Ga₂O₃", "formula": "Ga2O3", "defect": "vanadium (V, which isn't a vacancy) on a site of Ga", "symbol": "V_Ga", "charge": 0, "spin_S": "1", "lies_on": "site 2 of Ga's 2 kinds (6 O at a mean 2.00 Å in the crystal)", "method": "Every coupling is calculated by DFT, and not measured, in the plane-wave PAW program VASP 6.6.1 (a patched build), with the tensors as in Szász, Hornos, Marsman and Gali (Phys. Rev. B 88, 075202). Each is under its method's name: the screened hybrid HSE06; DD-PBE0, an unscreened hybrid with a share of 1/ε∞ = 0.265 of exact exchange (with ε∞ from r²SCAN in our DFT code); the meta-GGA r²SCAN; or the GGA PBEsol. With less exact exchange a trapped carrier tends to spread further. The cell has 170 sites, on r²SCAN's lattice from our DFT code, with the Γ point alone, a cutoff of 405 eV and the PAW files Ga_d_GW, O and V_pv. The starting structure and the spin came from an earlier search over sites, shapes and spins, in r²SCAN and HSE06 in our DFT code. HSE06 relaxed it at that spin, aiming at forces under 0.05 eV/Å. Each method was then made self-consistent at that one structure and spin, from HSE06's orbitals. The contact term includes VASP's perturbative term for the core's polarisation at O and V, which VASP finds with a GGA's potential in every method. It leaves out the frozen core's polarisation at Ga. No zero-field splitting is given, since this method can't give one for spins on heavier atoms or on separate anions. The calculation is scalar-relativistic, with no spin–orbit coupling, and so has no g shift and no orbital term. It has no vibrations either. Nuclear spins, moments and abundances are from EasySpin's table, after Stone (IAEA INDC(NDS)-0658 and 0650). For V the quadrupole moment is from Stone's later table (INDC(NDS)-0833).", "lab_check": "For transition-metal guests' own nuclei, the method missed its check against 28 measured couplings: HSE06's median error in a coupling's size was 39%, with 8 within 30%. DD-PBE0's was 39%, r²SCAN's 51% and PBEsol's 48%. Even the 16 d³ and d⁵ ions of V to Fe, which have little orbital moment, were all too small in size in HSE06, by 30 to 57%. The 5 d⁷ and d⁸ ions of Co, Ni and Cu, whose orbital term is left out, were all too large, by 15 to 216%. For nuclei other than transition-metal guests' own, the method passed its check against 73 measured couplings of 45 centres: HSE06's median error in a coupling's size was 7%, with 65 within 30%. DD-PBE0's was 7%, r²SCAN's 10% and PBEsol's 19%. HSE06's median error in 16 measured quadrupole couplings' sizes was 8%, and 58 of 71 centres had the point group of their source's model. Signs weren't checked, and many of the measured values were read from abstracts or from others' tables. Another 8 measured centres have no finished calculation.", "known_error": "In tests in HSE06 on a few centres, the largest coupling of the atom with the most spin changed by up to 7% in a cell twice as large (5 centres, in SiC, AlN, Si₃N₄ and HfO₂), by up to 3% with a higher cutoff and finer grids (9 centres), and by under 1% when relaxed further (10). In the first two of those tests, weaker couplings changed by up to 11% and 6%. All of those were at the Γ point. For five more centres in smaller cells of InGaZnO₄, In₂O₃ and ZnO, three of them at a mean-value point, the higher cutoff and finer grids changed none by over 4%. In narrower gaps the spin reaches further, and the errors are larger: for Se⁺ in Si, in PBEsol, 512 sites on a mesh changed the nearest Si's coupling by about 20%, and a weaker one by over a factor of two. Each PAW file was tested on a few small radicals or free ions, against all-electron X2C in PySCF in the same functional, with the coupling's operator by our own code. Each isotope below has VASP's error in a for the worst test with s-like spin, and for the worst with pure p or d spin, whose a comes from polarisation alone, where there was such a test. Those errors are percentages of the all-electron HSE06 value, and a positive one lies on the side away from zero. With p or d spin, much of r²SCAN's and PBEsol's difference from HSE06 in a is this error in the core's treatment, so b and the atoms' spins compare the functionals more fairly. The field gradients weren't tested in that way. Quadrupole couplings of B, Zn, Ga, Ge and In may be somewhat off. Searching 47 defects again, with three times the random moves, found a state that was over 0.1 eV lower at 5 of their 154 stable charges (3%), all in oxides.", "definitions": "Couplings are for H = S·A·I, with the state's whole spin S, and include the sign of the isotope's magnetic moment. The isotropic part a is the contact term. The axial part b is half of the dipolar principal value of largest size, so an axial tensor has a + 2b along its axis and a − b across it. At g = 2, 28.0 MHz splits a line by 1 mT. Vzz is the electric field gradient's principal value of largest size, and η is |Vxx − Vyy|/|Vzz|. In the methods other than HSE06, b and Vzz are from the principal values whose axes lie nearest to HSE06's. An atom's spin is the net spin, in electrons, of all the space that is nearer to it than to any other atom, so a vacancy's is shared among its neighbours. The parts by angular momentum are those within its PAW sphere, which misses much of a diffuse orbital and can take in some of a neighbour's. Places are in Å from the defect's middle. They and the axes are in the Cartesian frame of the primitive cell below. A small v is a vacancy.", "notes": ["In PBEsol the electrons didn't converge, or VASP stopped with an error, so no values are given there.", "Spin lies in the d shell of V. Except in high-spin d⁵ and octahedral d³, the missing orbital term can change its couplings by up to a factor of three, or even their sign."], "structure_in_HSE06": {"in_words": "One V lies on a 6-fold site of Ga, with 6 O at 1.95 to 2.09 Å.", "atoms_as_element_x_y_z_spin": ["V 0.00 0.00 0.00 1.86", "O -1.92 0.00 -0.35 0.01", "O 0.36 -1.54 -1.20 0.02", "O 0.36 1.54 -1.20 0.02", "O 1.92 0.00 0.68 0.01", "O -0.15 1.55 1.39 0.02", "O -0.15 -1.55 1.39 0.02"]}, "spin_on_all_atoms_by_element": {"HSE06": {"Ga": 0.03, "O": 0.11, "V": 1.86}, "DD-PBE0": {"Ga": 0.03, "O": 0.11, "V": 1.86}, "r²SCAN": {"Ga": 0.04, "O": 0.12, "V": 1.84}}, "isotopes": {"⁵¹V": {"I": "7/2", "γ/2π_MHz/T": 11.213, "Q_barn": -0.052, "natural_abundance_percent": 99.75, "tests_on_radicals": {"with pure d spin": {"all_electron_a_in_HSE06_MHz": -278, "VASP's_error_percent": {"HSE06": 1, "PBEsol": 5}}}}, "⁶⁹Ga": {"I": "3/2", "γ/2π_MHz/T": 10.248, "Q_barn": 0.171, "natural_abundance_percent": 60.108, "tests_on_radicals": {"with s-like spin": {"all_electron_a_in_HSE06_MHz": 1783, "VASP's_error_percent": {"HSE06": -1, "r²SCAN": -3, "PBEsol": 0}}, "with pure p spin": {"all_electron_a_in_HSE06_MHz": -310, "VASP's_error_percent": {"HSE06": 22, "r²SCAN": 31, "PBEsol": 5}}, "VASP's_error_in_b_in_HSE06_percent": -2}}, "¹⁷O": {"I": "5/2", "γ/2π_MHz/T": -5.774, "Q_barn": -0.0256, "natural_abundance_percent": 0.038, "tests_on_radicals": {"with s-like spin": {"all_electron_a_in_HSE06_MHz": -275, "VASP's_error_percent": {"HSE06": 3, "r²SCAN": 15, "PBEsol": 6}}, "with pure p spin": {"all_electron_a_in_HSE06_MHz": -58.8, "VASP's_error_percent": {"HSE06": 5, "r²SCAN": 69, "PBEsol": 19}}, "VASP's_error_in_b_in_HSE06_percent": 2}}}, "about_the_shells": "No symmetry was imposed on the runs. The approximate point group has those of the crystal's operations that keep the nearby atoms within 0.07 Å (0.2 Å in a flexible network, if its bonds match), and the main spins and their couplings within 15%, in HSE06 or on a mesh if one was run. Spins and tensors are averaged over it, since the supercell and its k-point often have less symmetry than the defect. Where they split like nuclei by more than that, the group found is too low. A shell is the nuclei of one element that lie about as far from the defect's middle and whose principal values match within about 5% of the largest, by symmetry or by chance. Its values are their mean, and its place, neighbours and axis are those of one of them. Only the defect's own atoms, those with the most spin and the most strongly coupled are given, and none that lies nearly as close to the defect's image in the next cell. The values are for one frozen structure, whose spin can be gathered on fewer atoms than ESR finds. A real centre that hops or tunnels between like distortions shows their average, and one on another of the host's sites may differ.", "approximate_point_group": "Cs", "shells": [{"nucleus": "⁵¹V", "count": 1, "role": "the defect's own and the one with the most spin in HSE06", "place_Å": "0.00 0.00 0.00", "neighbours": "6 O at 1.95 to 2.09 Å", "spin_on_each_atom": {"HSE06": 1.859, "DD-PBE0": 1.859, "r²SCAN": 1.841}, "spin_in_its_sphere_in_HSE06": {"s": 0.011, "p": 0.014, "d": 1.83}, "isotropic_a_MHz": {"HSE06": -126, "DD-PBE0": -128}, "core's_part_of_a_in_HSE06_MHz": -239, "axial_b_MHz": {"HSE06": 33.0, "DD-PBE0": 33.0, "r²SCAN": 30.5}, "principal_values_in_HSE06_MHz": [-174, -143, -59.9], "axis_of_b_in_HSE06": "0.00 1.00 0.00", "quadrupole_coupling_eQVzz/h_MHz": {"HSE06": 9.67, "DD-PBE0": 9.69, "r²SCAN": 8.88}, "η_in_HSE06": 0.66}, {"nucleus": "⁶⁹Ga", "count": 2, "place_Å": "0.02 -3.05 -0.03", "from_the_nearest_atom_with_the_most_spin_Å": 3.05, "neighbours": "6 O at 1.94 to 2.08 Å", "spin_on_each_atom": {"HSE06": 0.005, "DD-PBE0": 0.005, "r²SCAN": 0.007}, "spin_in_its_sphere_in_HSE06": {"s": 0.004, "p": 0.001}, "isotropic_a_MHz": {"HSE06": 42.4, "DD-PBE0": 41.3, "r²SCAN": 59.4}, "axial_b_MHz": {"HSE06": 0.99, "DD-PBE0": 0.99, "r²SCAN": 0.95}, "principal_values_in_HSE06_MHz": [44.4, 41.5, 41.4], "axis_of_b_in_HSE06": "0.05 1.00 -0.04", "quadrupole_coupling_eQVzz/h_MHz": {"HSE06": 9.35, "DD-PBE0": 9.4, "r²SCAN": 8.94}, "η_in_HSE06": 0.38}, {"nucleus": "⁶⁹Ga", "count": 2, "place_Å": "-2.90 -1.53 -0.64", "from_the_nearest_atom_with_the_most_spin_Å": 3.34, "neighbours": "4 O at 1.83 to 1.86 Å", "spin_on_each_atom": {"HSE06": 0.003, "DD-PBE0": 0.003, "r²SCAN": 0.004}, "spin_in_its_sphere_in_HSE06": {"s": 0.002, "p": 0.002}, "isotropic_a_MHz": {"HSE06": 20.7, "DD-PBE0": 20.1, "r²SCAN": 29.5}, "axial_b_MHz": {"HSE06": 1.15, "DD-PBE0": 1.15, "r²SCAN": 1.2}, "principal_values_in_HSE06_MHz": [23.0, 19.6, 19.4], "axis_of_b_in_HSE06": "0.70 0.68 0.19", "quadrupole_coupling_eQVzz/h_MHz": {"HSE06": 15.8, "DD-PBE0": 15.9, "r²SCAN": 15.6}, "η_in_HSE06": 0.79}, {"nucleus": "⁶⁹Ga", "count": 2, "place_Å": "-0.10 -1.52 -2.96", "from_the_nearest_atom_with_the_most_spin_Å": 3.33, "neighbours": "4 O at 1.83 to 1.86 Å", "spin_on_each_atom": {"HSE06": 0.003, "DD-PBE0": 0.003, "r²SCAN": 0.004}, "spin_in_its_sphere_in_HSE06": {"s": 0.002, "p": 0.002}, "isotropic_a_MHz": {"HSE06": 19.4, "DD-PBE0": 18.9, "r²SCAN": 26.2}, "axial_b_MHz": {"HSE06": 1.0, "DD-PBE0": 1.0, "r²SCAN": 1.02}, "principal_values_in_HSE06_MHz": [21.4, 18.4, 18.3], "axis_of_b_in_HSE06": "0.15 0.19 0.97", "quadrupole_coupling_eQVzz/h_MHz": {"HSE06": 14.9, "DD-PBE0": 14.9, "r²SCAN": 14.5}, "η_in_HSE06": 0.84}, {"nucleus": "⁶⁹Ga", "count": 2, "place_Å": "1.75 1.53 2.08", "from_the_nearest_atom_with_the_most_spin_Å": 3.11, "neighbours": "6 O at 1.94 to 2.08 Å", "spin_on_each_atom": {"HSE06": 0.002, "DD-PBE0": 0.002, "r²SCAN": 0.003}, "spin_in_its_sphere_in_HSE06": {"s": 0.002, "p": 0.001}, "isotropic_a_MHz": {"HSE06": 18.2, "DD-PBE0": 17.6, "r²SCAN": 25.6}, "axial_b_MHz": {"HSE06": 0.79, "DD-PBE0": 0.79, "r²SCAN": 0.77}, "principal_values_in_HSE06_MHz": [19.7, 17.4, 17.4], "axis_of_b_in_HSE06": "0.52 0.46 0.72", "quadrupole_coupling_eQVzz/h_MHz": {"HSE06": 11.0, "DD-PBE0": 11.0, "r²SCAN": 10.6}, "η_in_HSE06": 0.2}, {"nucleus": "⁶⁹Ga", "count": 2, "place_Å": "-1.49 1.53 2.69", "from_the_nearest_atom_with_the_most_spin_Å": 3.43, "neighbours": "4 O at 1.83 to 1.86 Å", "spin_on_each_atom": {"HSE06": 0.001, "DD-PBE0": 0.001, "r²SCAN": 0.001}, "spin_in_its_sphere_in_HSE06": {"s": 0.001, "p": 0.001}, "isotropic_a_MHz": {"HSE06": 6.14, "DD-PBE0": 5.92, "r²SCAN": 8.26}, "axial_b_MHz": {"HSE06": 0.61, "DD-PBE0": 0.61, "r²SCAN": 0.61}, "principal_values_in_HSE06_MHz": [7.37, 5.57, 5.49], "axis_of_b_in_HSE06": "-0.54 0.34 0.77", "quadrupole_coupling_eQVzz/h_MHz": {"HSE06": 15.1, "DD-PBE0": 15.1, "r²SCAN": 14.7}, "η_in_HSE06": 0.75}, {"nucleus": "¹⁷O", "count": 1, "place_Å": "-1.92 0.00 -0.35", "from_the_nearest_atom_with_the_most_spin_Å": 1.95, "neighbours": "2 Ga at 1.84 Å and 1 V at 1.95 Å", "spin_on_each_atom": {"HSE06": 0.008, "DD-PBE0": 0.008, "r²SCAN": 0.005}, "spin_in_its_sphere_in_HSE06": {"s": -0.001, "p": -0.012}, "isotropic_a_MHz": {"HSE06": 4.01, "DD-PBE0": 3.93, "r²SCAN": 2.39}, "core's_part_of_a_in_HSE06_MHz": -0.91, "axial_b_MHz": {"HSE06": 1.44, "DD-PBE0": 1.42, "r²SCAN": 1.74}, "principal_values_in_HSE06_MHz": [6.9, 3.54, 1.6], "axis_of_b_in_HSE06": "-0.18 0.00 0.98", "quadrupole_coupling_eQVzz/h_MHz": {"HSE06": 4.96, "DD-PBE0": 4.96, "r²SCAN": 4.67}, "η_in_HSE06": 0.28}, {"nucleus": "¹⁷O", "count": 2, "place_Å": "0.36 -1.54 -1.20", "from_the_nearest_atom_with_the_most_spin_Å": 1.98, "neighbours": "2 Ga at 1.83 to 1.94 Å and 1 V at 1.98 Å", "spin_on_each_atom": {"HSE06": 0.024, "DD-PBE0": 0.025, "r²SCAN": 0.026}, "spin_in_its_sphere_in_HSE06": {"s": -0.001}, "isotropic_a_MHz": {"HSE06": 2.49, "DD-PBE0": 2.42, "r²SCAN": -0.14}, "core's_part_of_a_in_HSE06_MHz": 0.22, "axial_b_MHz": {"HSE06": 1.08, "DD-PBE0": 1.06, "r²SCAN": 0.85}, "principal_values_in_HSE06_MHz": [4.65, 1.57, 1.26], "axis_of_b_in_HSE06": "-0.31 0.81 0.49", "quadrupole_coupling_eQVzz/h_MHz": {"HSE06": 4.23, "DD-PBE0": 4.22, "r²SCAN": 4.01}, "η_in_HSE06": 0.79}], "agreement_between_methods": {"about": "Each is against HSE06. The overlap is 1 − Σ|s − s′|/Σ(|s| + |s′|) over all atoms, and is 1 where their spins are the same. The counts and the mean are over the shells above that have a principal value of 5 MHz or more in HSE06, and the mean is of the changes' sizes, in the principal value whose axis lies nearest to that of HSE06's largest. DD-PBE0 has nearly HSE06's share of exact exchange in this host, so their agreement is little test.", "DD-PBE0": {"overlap_of_the_atoms'_spins": 1.0, "shells_with_the_same_sign_of_a": "7 of 7", "same_strongest_shell": true, "mean_change_in_the_largest_principal_value_percent": 2}, "r²SCAN": {"overlap_of_the_atoms'_spins": 0.99, "shells_with_the_same_sign_of_a": "7 of 7", "same_strongest_shell": true, "mean_change_in_the_largest_principal_value_percent": 30}}, "host_crystal": {"space_group": "C2/m", "primitive_cell_Å": ["0.0000 3.0398 0.0000", "-1.3888 0.0000 5.6410", "6.1283 -1.5199 0.0022"], "supercell_matrix": [[-2, -2, -1], [-4, 1, 0], [1, -1, -2]], "nearest_image_Å": 12.6}, "run_times": ["a rough start in PBEsol or PBEsol+U, an HSE06 relaxation, and the couplings in HSE06 and then in the three other methods, in VASP (170 atoms): 9,549 s on 32 vCPUs (Intel Xeon)."]}